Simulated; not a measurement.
{"formula": "MgAuAl4Ge2", "space_group": "R-3m", "property": "plasma frequency and Fermi velocity", "method": {"name": "r²SCAN", "program": "The DFT code and BoltzTraP2 26.3.1", "known_error": "In our tests on 28 metals, its plasma frequencies missed the measured ones by 13% in the median and were mostly too high, most of all in the magnets Fe and FeSn, at 1.7 and 2.6 times the measured."}, "notes": ["BoltzTraP2 interpolated the bands from 438 irreducible k-points. The sums over the Fermi surface are at 300 K, without spin–orbit coupling. The plasma frequency is Drude's, unscreened. All electrons are taken to have one mean free path λ, which isn't calculated. Correlations that make electrons heavier are left out."], "values": {"plasma_frequency_eV": 3.87, "rms_fermi_velocity_1e5_m_per_s": 9.0, "resistivity_times_mean_free_path_1e-16_ohm_m2": 30.6, "lowest_plasma_frequency_eV": 3.26, "highest_plasma_frequency_eV": 4.14, "resistivity_times_mean_free_path_along_best_axis_1e-16_ohm_m2": 26.3, "resistivity_times_mean_free_path_along_worst_axis_1e-16_ohm_m2": 45.3}, "structure": {"cell": {"a": 4.143, "c": 30.96}, "sites": [["Mg", "3a", 0, 0, 0], ["Au", "3b", 0, 0, 0.5], ["Al", "6c", 0, 0, 0.1962], ["Al", "6c", 0, 0, 0.4154], ["Ge", "6c", 0, 0, 0.2804]], "relaxed_in": "r²SCAN", "starting_structure": "a calculated one, made by putting other elements into a structure from the Materials Project or the Crystallography Open Database and relaxing it with the learned potential PET-OMat"}, "ground_state": {"method": "r²SCAN", "program": "dft", "energy_above_hull_meV_per_atom": 0, "magnetic_order": "none"}, "notes_on_the_results": {"notes": ["The plasma frequency is 4.14 eV in the ab plane and 3.26 along c, with a root mean square of 3.87. On their own k-mesh, these sums have 0.14 states per eV and atom at the Fermi level.", "The resistivity times λ is 26.3 × 10⁻¹⁶ Ω m² in the ab plane and 45.3 along c, with a harmonic mean of 30.6."]}, "run_times": {"this_property": ["r²SCAN single point with band energies (8 atoms, 392 k-points, bands at 66 k-points): 12 s on 4 vCPUs (AMD EPYC).", "r²SCAN single point with band energies, 4 runs (8 atoms, 392 k-points): from 7 s (bands at 169 k-points) to 12 s (bands at 320 k-points) on 16 vCPUs (AMD EPYC), summing to 41 s.", "BoltzTraP2, band interpolation and Boltzmann transport, 3 runs (8 atoms): from 8 s (5 bands, 438 irreducible k-points) to 9 s (5 bands, 169 irreducible k-points) on 4 vCPUs (AMD EPYC), summing to 26 s.", "Together these used 13 vCPU-minutes."]}}